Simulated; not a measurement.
{"formula": "Rh4In3Sn", "space_group": "I4/mmm", "property": "Bader charges", "method": {"name": "r²SCAN, with Bader's analysis of the density", "program": "our DFT code", "known_error": "In our tests on over 100 crystals, our DFT code's and VASP's mean charges of an element differed by 0.01 e in the median, and by about 0.3 e at most, in perchlorates, where our DFT code's match a calculation with all the electrons."}, "notes": ["Sites are numbered by element in the order of the structure's list, and are given only where an element's atoms differ by 0.05 e or more.", "A Bader charge is not an oxidation state: in a salt it's usually smaller, and in an alloy it also counts how the atoms share the space.", "Our own script averages the atoms' charges, and gives any maximum of the density on a bond between two like atoms of a non-metal or metalloid to those atoms.", "Electrons between the atoms, as in an electride, count as an atom's unless the density has a maximum there.", "The values leave out spin–orbit coupling."], "values": {"mean_charges_e": {"Rh": -0.7, "In": 0.7, "Sn": 0.69}, "charges_of_unlike_sites_e": {"In1": 0.75, "In2": 0.67}, "mean_basin_volumes_Å3": {"Rh": 17.9, "In": 15.0, "Sn": 15.7}}, "structure": {"cell": {"a": 4.384, "c": 13.756}, "sites": [["Rh", "8g", 0, 0.5, 0.122], ["In", "2a", 0, 0, 0], ["In", "4e", 0, 0, 0.2487], ["Sn", "2b", 0, 0, 0.5]], "relaxed_in": "r²SCAN", "starting_structure": "a calculated one from the Alexandria database"}, "ground_state": {"method": "r²SCAN", "program": "our DFT code", "energy_above_hull_meV_per_atom": 30, "magnetic_order": "none"}, "run_times": {"this_property": ["Our DFT code, r²SCAN single point with Bader charges (8 atoms, 800 k-points): 26 s on 4 vCPUs (AMD EPYC)."]}}